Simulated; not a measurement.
{"material": "amorphous Ga₀.₈Al₀.₂O₁.₅ on GaN", "family": "amorphous insulators on GaN and silicon carbide", "design": {"channel": "GaN", "host": "Ga", "guest": "Al", "share": 0.2, "nitrogen": 0}, "what": "one periodic stack of amorphous Ga₀.₈Al₀.₂O₁.₅ and GaN(0001), with two interfaces", "formula": "Al10Ga160H18N120O84", "method": "Quenched from the melt with the learned potential PET-MAD, and partly relaxed in r²SCAN with the channel's inner planes held. The barriers use this stack's line-up, HSE06 edges for the channel, and dielectric-dependent PBE0 edges for the vibrating glass. The channel is two mirrored halves, whose backs are capped with hydrogen and face each other across a gap.", "check_against_measurements": {"summary": "Barriers for holes were compared with 18 photoemission values from three groups, mostly of simple oxides on GaN. A change of insulator within one group's values was 0.63 eV off, against 1.03 eV for predicting no change, but among the metal oxides alone it was hardly better than predicting no change. Barriers for electrons failed the same check (1.6 eV off, no better than no change), and oxynitrides, the interface's own dipole and the other properties are unchecked.", "properties": {"barrier for holes": {"bar": "missed, with an error in a change of 0.63 eV, where 0.5 was allowed and predicting no change gives 1.03", "least_change_taken_as_resolved": "0.65 eV"}}, "failed": {"barrier for electrons": "an error in a change of 1.63 eV, against a bar of 0.50 and 1.60 for predicting no change"}}, "known_limit": "Against 12 measured cases on GaN and SiC, ten of this method's conduction edges were within about 0.8 eV, as often high as low. MgO's was about 3 eV too low, and that of an oxide of Al and Ti 1.5 eV too high. So a change in the barrier for electrons between insulators was no better than predicting none.", "caveats": ["By our own rule, a cell is partly crystallised if its cations' strongest Bragg peak is over half a perfect crystal's. Glassy ones have 0.15 to 0.4 of it, and some lie between.", "The hybrid's gaps of these glasses can miss those of real films by about 2 eV either way. Silica's is 9.9 eV against a measured 8.9 (Afanas'ev and Stesmans, 2000), and MgO's barriers on GaN are 2.3 eV for holes and 0.1 for electrons, against a measured 1.2 and 2.8 (Supardan and colleagues, 2019)."], "against_photoemission": "This very pair wasn't compared. In the check's Ga₂O₃ on GaN, the insulator's conduction edge over the channel's valence edge is 0.38 eV below one group's measured value, and the barrier for holes is within 0.1 eV of one group's measured value. This design may miss by another amount.", "quench_ps": 13.8, "partly_crystallised": false, "strongest_bragg_peak_of_the_cations": 0.294, "barriers_ev": {"electrons": 0.36, "holes": 1.498}, "r2scan_gap_at_one_k_point_ev": 1.767, "largest_force_left_ev_angstrom": 0.11, "structure_from_learned_potential": {"lattice_angstrom": [[9.567, 5.524, 0.0], [-9.567, 5.524, 0.0], [0.0, 0.0, 46.113]], "sites_fractional": [["Ga", 0.006, 0.5041, 0.6093], ["Ga", 0.1609, 0.8307, 0.6082], ["Ga", 0.9989, 0.0042, 0.6102], ["Ga", 0.1696, 0.3402, 0.6109], ["Ga", 0.3354, 0.6684, 0.6079], ["Ga", 0.3316, 0.1681, 0.6057], ["Ga", 0.5009, 0.5005, 0.6093], ["Ga", 0.6716, 0.8422, 0.6084], ["Ga", 0.497, 0.0035, 0.606], ["Ga", 0.662, 0.3308, 0.6097], ["Ga", 0.8301, 0.6654, 0.6094], ["Ga", 0.8347, 0.1726, 0.6081], ["N", 0.1694, 0.6698, 0.5943], ["N", 0.3272, 0.9988, 0.5936], ["N", 0.1648, 0.1718, 0.5951], ["N", 0.335, 0.5022, 0.5946], ["N", 0.5015, 0.8364, 0.5944], ["N", 0.4995, 0.3339, 0.5935], ["N", 0.6663, 0.6708, 0.5956], ["N", 0.8347, 0.006, 0.594], ["N", 0.666, 0.1681, 0.5942], ["N", 0.835, 0.5, 0.5958], ["N", 0.9954, 0.8334, 0.5953], ["N", 0.0046, 0.3382, 0.595], ["Ga", 0.167, 0.6669, 0.5522], ["Ga", 0.332, 0.9995, 0.5516], ["Ga", 0.1655, 0.1676, 0.5527], ["Ga", 0.3334, 0.4995, 0.5526], ["Ga", 0.5004, 0.8333, 0.5521], ["Ga", 0.5006, 0.3338, 0.5519], ["Ga", 0.6665, 0.6671, 0.5528], ["Ga", 0.8338, 0.0008, 0.5523], ["Ga", 0.6672, 0.1675, 0.5521], ["Ga", 0.8337, 0.4998, 0.5531], ["Ga", 0.999, 0.8335, 0.5528], ["Ga", 0.0014, 0.3342, 0.5527], ["N", 0.0, 0.5, 0.5382], ["N", 0.1667, 0.8333, 0.5382], ["N", 0.0, 0.0, 0.5382], ["N", 0.1667, 0.3333, 0.5382], ["N", 0.3333, 0.6667, 0.5382], ["N", 0.3333, 0.1667, 0.5382], ["N", 0.5, 0.5, 0.5382], ["N", 0.6667, 0.8333, 0.5382], ["N", 0.5, 0.0, 0.5382], ["N", 0.6667, 0.3333, 0.5382], ["N", 0.8333, 0.6667, 0.5382], ["N", 0.8333, 0.1667, 0.5382], ["Ga", 0.0, 0.5, 0.4958], ["Ga", 0.1667, 0.8333, 0.4958], ["Ga", 0.0, 0.0, 0.4958], ["Ga", 0.1667, 0.3333, 0.4958], ["Ga", 0.3333, 0.6667, 0.4958], ["Ga", 0.3333, 0.1667, 0.4958], ["Ga", 0.5, 0.5, 0.4958], ["Ga", 0.6667, 0.8333, 0.4958], ["Ga", 0.5, 0.0, 0.4958], ["Ga", 0.6667, 0.3333, 0.4958], ["Ga", 0.8333, 0.6667, 0.4958], ["Ga", 0.8333, 0.1667, 0.4958], ["N", 0.1667, 0.6667, 0.4819], ["N", 0.3333, 1.0, 0.4819], ["N", 0.1667, 0.1667, 0.4819], ["N", 0.3333, 0.5, 0.4819], ["N", 0.5, 0.8333, 0.4819], ["N", 0.5, 0.3333, 0.4819], ["N", 0.6667, 0.6667, 0.4819], ["N", 0.8333, 1.0, 0.4819], ["N", 0.6667, 0.1667, 0.4819], ["N", 0.8333, 0.5, 0.4819], ["N", 0.0, 0.8333, 0.4819], ["N", 1.0, 0.3333, 0.4819], ["Ga", 0.1667, 0.6667, 0.4395], ["Ga", 0.3333, 1.0, 0.4395], ["Ga", 0.1667, 0.1667, 0.4395], ["Ga", 0.3333, 0.5, 0.4395], ["Ga", 0.5, 0.8333, 0.4395], ["Ga", 0.5, 0.3333, 0.4395], ["Ga", 0.6667, 0.6667, 0.4395], ["Ga", 0.8333, 1.0, 0.4395], ["Ga", 0.6667, 0.1667, 0.4395], ["Ga", 0.8333, 0.5, 0.4395], ["Ga", 0.0, 0.8333, 0.4395], ["Ga", 1.0, 0.3333, 0.4395], ["N", 0.0, 0.5, 0.4256], ["N", 0.1667, 0.8333, 0.4256], ["N", 0.0, 0.0, 0.4256], ["N", 0.1667, 0.3333, 0.4256], ["N", 0.3333, 0.6667, 0.4256], ["N", 0.3333, 0.1667, 0.4256], ["N", 0.5, 0.5, 0.4256], ["N", 0.6667, 0.8333, 0.4256], ["N", 0.5, 0.0, 0.4256], ["N", 0.6667, 0.3333, 0.4256], ["N", 0.8333, 0.6667, 0.4256], ["N", 0.8333, 0.1667, 0.4256], ["Ga", 0.0, 0.5, 0.3832], ["Ga", 0.1667, 0.8333, 0.3832], ["Ga", 0.0, 0.0, 0.3832], ["Ga", 0.1667, 0.3333, 0.3832], ["Ga", 0.3333, 0.6667, 0.3832], ["Ga", 0.3333, 0.1667, 0.3832], ["Ga", 0.5, 0.5, 0.3832], ["Ga", 0.6667, 0.8333, 0.3832], ["Ga", 0.5, 0.0, 0.3832], ["Ga", 0.6667, 0.3333, 0.3832], ["Ga", 0.8333, 0.6667, 0.3832], ["Ga", 0.8333, 0.1667, 0.3832], ["N", 0.1667, 0.6667, 0.3693], ["N", 0.3333, 1.0, 0.3693], ["N", 0.1667, 0.1667, 0.3693], ["N", 0.3333, 0.5, 0.3693], ["N", 0.5, 0.8333, 0.3693], ["N", 0.5, 0.3333, 0.3693], ["N", 0.6667, 0.6667, 0.3693], ["N", 0.8333, 1.0, 0.3693], ["N", 0.6667, 0.1667, 0.3693], ["N", 0.8333, 0.5, 0.3693], ["N", 0.0, 0.8333, 0.3693], ["N", 1.0, 0.3333, 0.3693], ["H", 0.3333, 1.0, 0.3472], ["H", 0.1667, 0.1667, 0.3472], ["H", 0.3333, 0.5, 0.3472], ["H", 0.5, 0.8333, 0.3472], ["H", 0.6667, 0.6667, 0.3472], ["H", 0.6667, 0.1667, 0.3472], ["H", 0.8333, 0.5, 0.3472], ["H", 0.0, 0.8333, 0.3472], ["H", 1.0, 0.3333, 0.3472], ["Ga", 0.9973, 0.495, 0.9988], ["Ga", 0.1665, 0.826, 0.0031], ["Ga", 0.0024, 0.9931, 0.0002], ["Ga", 0.1714, 0.3261, 0.0009], ["Ga", 0.3306, 0.6529, 0.0012], ["Ga", 0.3388, 0.1591, 0.003], ["Ga", 0.5054, 0.4921, 0.001], ["Ga", 0.6688, 0.8253, 0.9973], ["Ga", 0.4991, 0.9874, 0.0026], ["Ga", 0.6637, 0.3235, 0.0008], ["Ga", 0.8295, 0.6587, 0.9998], ["Ga", 0.8395, 0.1628, 0.9976], ["N", 0.1659, 0.6578, 0.0145], ["N", 0.3342, 0.9911, 0.0158], ["N", 0.1685, 0.1587, 0.0143], ["N", 0.3369, 0.4924, 0.0143], ["N", 0.5009, 0.8211, 0.0133], ["N", 0.5012, 0.325, 0.0157], ["N", 0.6684, 0.6647, 0.0145], ["N", 0.8339, 0.9923, 0.0123], ["N", 0.6687, 0.1568, 0.0135], ["N", 0.8294, 0.4923, 0.0137], ["N", 0.9988, 0.8256, 0.0143], ["N", 0.0046, 0.3305, 0.0129], ["Ga", 0.1662, 0.6648, 0.0566], ["Ga", 0.3335, 0.999, 0.0575], ["Ga", 0.1665, 0.1656, 0.0566], ["Ga", 0.334, 0.499, 0.0565], ["Ga", 0.5008, 0.8311, 0.0561], ["Ga", 0.5008, 0.333, 0.0572], ["Ga", 0.6674, 0.6674, 0.0561], ["Ga", 0.8328, 0.9987, 0.0553], ["Ga", 0.6678, 0.1658, 0.056], ["Ga", 0.833, 0.4995, 0.056], ["Ga", 0.9992, 0.8323, 0.0565], ["Ga", 0.0002, 0.333, 0.0556], ["N", 0.0, 0.5, 0.0702], ["N", 0.1667, 0.8333, 0.0702], ["N", 0.0, 0.0, 0.0702], ["N", 0.1667, 0.3333, 0.0702], ["N", 0.3333, 0.6667, 0.0702], ["N", 0.3333, 0.1667, 0.0702], ["N", 0.5, 0.5, 0.0702], ["N", 0.6667, 0.8333, 0.0702], ["N", 0.5, 0.0, 0.0702], ["N", 0.6667, 0.3333, 0.0702], ["N", 0.8333, 0.6667, 0.0702], ["N", 0.8333, 0.1667, 0.0702], ["Ga", 0.0, 0.5, 0.1126], ["Ga", 0.1667, 0.8333, 0.1126], ["Ga", 0.0, 0.0, 0.1126], ["Ga", 0.1667, 0.3333, 0.1126], ["Ga", 0.3333, 0.6667, 0.1126], ["Ga", 0.3333, 0.1667, 0.1126], ["Ga", 0.5, 0.5, 0.1126], ["Ga", 0.6667, 0.8333, 0.1126], ["Ga", 0.5, 0.0, 0.1126], ["Ga", 0.6667, 0.3333, 0.1126], ["Ga", 0.8333, 0.6667, 0.1126], ["Ga", 0.8333, 0.1667, 0.1126], ["N", 0.1667, 0.6667, 0.1265], ["N", 0.3333, 1.0, 0.1265], ["N", 0.1667, 0.1667, 0.1265], ["N", 0.3333, 0.5, 0.1265], ["N", 0.5, 0.8333, 0.1265], ["N", 0.5, 0.3333, 0.1265], ["N", 0.6667, 0.6667, 0.1265], ["N", 0.8333, 1.0, 0.1265], ["N", 0.6667, 0.1667, 0.1265], ["N", 0.8333, 0.5, 0.1265], ["N", 0.0, 0.8333, 0.1265], ["N", 1.0, 0.3333, 0.1265], ["Ga", 0.1667, 0.6667, 0.169], ["Ga", 0.3333, 1.0, 0.169], ["Ga", 0.1667, 0.1667, 0.169], ["Ga", 0.3333, 0.5, 0.169], ["Ga", 0.5, 0.8333, 0.169], ["Ga", 0.5, 0.3333, 0.169], ["Ga", 0.6667, 0.6667, 0.169], ["Ga", 0.8333, 1.0, 0.169], ["Ga", 0.6667, 0.1667, 0.169], ["Ga", 0.8333, 0.5, 0.169], ["Ga", 0.0, 0.8333, 0.169], ["Ga", 1.0, 0.3333, 0.169], ["N", 0.0, 0.5, 0.1828], ["N", 0.1667, 0.8333, 0.1828], ["N", 0.0, 0.0, 0.1828], ["N", 0.1667, 0.3333, 0.1828], ["N", 0.3333, 0.6667, 0.1828], ["N", 0.3333, 0.1667, 0.1828], ["N", 0.5, 0.5, 0.1828], ["N", 0.6667, 0.8333, 0.1828], ["N", 0.5, 0.0, 0.1828], ["N", 0.6667, 0.3333, 0.1828], ["N", 0.8333, 0.6667, 0.1828], ["N", 0.8333, 0.1667, 0.1828], ["Ga", 0.0, 0.5, 0.2253], ["Ga", 0.1667, 0.8333, 0.2253], ["Ga", 0.0, 0.0, 0.2253], ["Ga", 0.1667, 0.3333, 0.2253], ["Ga", 0.3333, 0.6667, 0.2253], ["Ga", 0.3333, 0.1667, 0.2253], ["Ga", 0.5, 0.5, 0.2253], ["Ga", 0.6667, 0.8333, 0.2253], ["Ga", 0.5, 0.0, 0.2253], ["Ga", 0.6667, 0.3333, 0.2253], ["Ga", 0.8333, 0.6667, 0.2253], ["Ga", 0.8333, 0.1667, 0.2253], ["N", 0.1667, 0.6667, 0.2392], ["N", 0.3333, 1.0, 0.2392], ["N", 0.1667, 0.1667, 0.2392], ["N", 0.3333, 0.5, 0.2392], ["N", 0.5, 0.8333, 0.2392], ["N", 0.5, 0.3333, 0.2392], ["N", 0.6667, 0.6667, 0.2392], ["N", 0.8333, 1.0, 0.2392], ["N", 0.6667, 0.1667, 0.2392], ["N", 0.8333, 0.5, 0.2392], ["N", 0.0, 0.8333, 0.2392], ["N", 1.0, 0.3333, 0.2392], ["H", 0.3333, 1.0, 0.2613], ["H", 0.1667, 0.1667, 0.2613], ["H", 0.3333, 0.5, 0.2613], ["H", 0.5, 0.8333, 0.2613], ["H", 0.6667, 0.6667, 0.2613], ["H", 0.6667, 0.1667, 0.2613], ["H", 0.8333, 0.5, 0.2613], ["H", 0.0, 0.8333, 0.2613], ["H", 1.0, 0.3333, 0.2613], ["O", 0.822, 0.2956, 0.9119], ["Ga", 0.2701, 0.9034, 0.8245], ["Ga", 0.0398, 0.6499, 0.675], ["O", 0.6569, 0.7965, 0.9558], ["O", 0.3979, 0.8092, 0.7482], ["O", 0.3559, 0.1492, 0.9626], ["O", 0.217, 0.2596, 0.7974], ["O", 0.3072, 0.8153, 0.9119], ["O", 0.1025, 0.1118, 0.8554], ["O", 0.6177, 0.7224, 0.7434], ["O", 0.1654, 0.8123, 0.9623], ["O", 0.0517, 0.5173, 0.6489], ["Ga", 0.0623, 0.4243, 0.7382], ["O", 0.832, 0.8855, 0.699], ["Ga", 0.3098, 0.9924, 0.6612], ["O", 0.2212, 0.1272, 0.909], ["O", 0.351, 0.5446, 0.8058], ["Ga", 0.7507, 0.8493, 0.7682], ["O", 0.3528, 0.1446, 0.7576], ["Ga", 0.2687, 0.4114, 0.7705], ["Ga", 0.2934, 0.848, 0.7206], ["O", 0.3753, 0.3115, 0.7008], ["O", 0.0621, 0.3644, 0.845], ["Ga", 0.2974, 0.1442, 0.7215], ["O", 0.9766, 0.4993, 0.9598], ["Ga", 0.153, 0.7676, 0.8883], ["O", 0.8635, 0.1508, 0.9594], ["Ga", 0.1478, 0.2683, 0.833], ["Ga", 0.3422, 0.3205, 0.6614], ["Ga", 0.709, 0.999, 0.8306], ["O", 0.6902, 0.4337, 0.7627], ["Ga", 0.0435, 0.8072, 0.7748], ["Ga", 0.2059, 0.1587, 0.9456], ["O", 0.4615, 0.9829, 0.6458], ["O", 0.6361, 0.8865, 0.7963], ["Al", 0.1519, 0.5407, 0.8571], ["Ga", 0.4813, 0.6582, 0.8843], ["O", 0.5005, 0.3999, 0.8079], ["O", 0.9662, 0.6234, 0.7821], ["O", 0.3531, 0.829, 0.8015], ["O", 0.8925, 0.1617, 0.6982], ["Ga", 0.37, 0.2251, 0.7911], ["O", 0.313, 0.1506, 0.6464], ["O", 0.396, 0.5791, 0.7034], ["O", 0.9801, 0.0009, 0.6488], ["O", 0.3149, 0.3631, 0.8548], ["O", 0.7073, 0.287, 0.8532], ["O", 0.0067, 0.7755, 0.9071], ["Ga", 0.8676, 0.2908, 0.837], ["O", 0.2846, 0.9046, 0.8643], ["O", 0.9227, 0.8562, 0.7582], ["O", 0.8367, 0.0437, 0.7547], ["Al", 0.79, 0.1604, 0.7709], ["O", 0.0414, 0.595, 0.8732], ["O", 0.0856, 0.8285, 0.8147], ["Ga", 0.5076, 0.9301, 0.7777], ["Ga", 0.8328, 0.6402, 0.8903], ["O", 0.8702, 0.4356, 0.8152], ["O", 0.206, 0.6967, 0.6956], ["Ga", 0.0101, 0.8161, 0.9463], ["O", 0.3249, 0.0123, 0.7008], ["O", 0.5509, 0.49, 0.964], ["O", 0.5078, 0.8872, 0.6991], ["Ga", 0.2664, 0.4754, 0.9357], ["O", 0.4471, 0.5602, 0.9191], ["Ga", 0.4981, 0.1278, 0.9458], ["O", 0.6146, 0.1129, 0.7726], ["Al", 0.8384, 0.4483, 0.777], ["O", 0.4595, 0.9556, 0.9624], ["O", 0.8022, 0.6288, 0.6495], ["O", 0.364, 0.6793, 0.6481], ["O", 0.1978, 0.5393, 0.7649], ["O", 0.1047, 0.0696, 0.7166], ["O", 0.2224, 0.3227, 0.9619], ["Ga", 0.7402, 0.7181, 0.8345], ["O", 0.5387, 0.1024, 0.9086], ["O", 0.1167, 0.2929, 0.7461], ["Ga", 0.2943, 0.2078, 0.8755], ["Ga", 0.5289, 0.1641, 0.8411], ["Ga", 0.6041, 0.5206, 0.7757], ["Al", 0.711, 0.4601, 0.6699], ["Ga", 0.9257, 0.0456, 0.8698], ["O", 0.3761, 0.0985, 0.8173], ["O", 0.6562, 0.2876, 0.9607], ["O", 0.0848, 0.4293, 0.6992], ["O", 0.839, 0.6828, 0.9599], ["O", 0.8349, 0.161, 0.8078], ["O", 0.1551, 0.8266, 0.6487], ["Ga", 0.4602, 0.9332, 0.885], ["Ga", 0.2431, 0.548, 0.6761], ["O", 0.5013, 0.4702, 0.6482], ["O", 0.8508, 0.1876, 0.6477], ["O", 0.6507, 0.5428, 0.6975], ["O", 0.859, 0.4578, 0.686], ["O", 0.113, 0.3693, 0.9138], ["Ga", 0.9211, 0.3327, 0.6753], ["Ga", 0.79, 0.722, 0.6823], ["O", 0.145, 0.6188, 0.8235], ["O", 0.8933, 0.0396, 0.9098], ["O", 0.7324, 0.4671, 0.909], ["O", 0.9571, 0.7332, 0.6965], ["Al", 0.6182, 0.6238, 0.9398], ["Al", 0.2673, 0.6434, 0.7966], ["Ga", 0.0026, 0.8795, 0.7204], ["O", 0.8536, 0.6539, 0.8498], ["O", 0.7957, 0.8962, 0.8465], ["Al", 0.981, 0.6226, 0.8228], ["O", 0.3198, 0.6301, 0.8694], ["O", 0.5646, 0.616, 0.8528], ["O", 0.8901, 0.3403, 0.7578], ["Al", 0.4834, 0.4864, 0.7141], ["O", 0.3033, 0.6396, 0.96], ["O", 0.6443, 0.3148, 0.6484], ["Ga", 0.9831, 0.1307, 0.7278], ["Ga", 0.9378, 0.2295, 0.9246], ["Ga", 0.7248, 0.8875, 0.9197], ["O", 0.8255, 0.1316, 0.8615], ["Ga", 0.6641, 0.2815, 0.8914], ["Al", 0.3093, 0.7979, 0.9488], ["O", 0.1502, 0.8557, 0.7421], ["O", 0.7231, 0.7145, 0.9078], ["O", 0.6757, 0.8795, 0.6488], ["O", 0.0492, 0.9933, 0.9604], ["O", 0.4392, 0.4528, 0.7528], ["Al", 0.4356, 0.4863, 0.8303], ["Ga", 0.8518, 0.0264, 0.6683], ["Ga", 0.4965, 0.7529, 0.7229], ["Ga", 0.8187, 0.4166, 0.9394], ["O", 0.5445, 0.0005, 0.8472], ["Ga", 0.5046, 0.8538, 0.6612], ["O", 0.5706, 0.8486, 0.8962], ["O", 0.7126, 0.6886, 0.7956], ["O", 0.2076, 0.3701, 0.6519], ["O", 0.4717, 0.2361, 0.8712]]}, "structure_after_r2scan": {"lattice_angstrom": [[9.567, 5.524, 0.0], [-9.567, 5.524, 0.0], [0.0, 0.0, 46.113]], "sites_fractional": [["Ga", 0.0046, 0.5049, 0.6089], ["Ga", 0.1604, 0.8309, 0.6084], ["Ga", 0.9966, 0.0032, 0.61], ["Ga", 0.1681, 0.3402, 0.6104], ["Ga", 0.3342, 0.6687, 0.6079], ["Ga", 0.3306, 0.1681, 0.6053], ["Ga", 0.4991, 0.5001, 0.6091], ["Ga", 0.6693, 0.8427, 0.6089], ["Ga", 0.4967, 0.0034, 0.6065], ["Ga", 0.6613, 0.3314, 0.6094], ["Ga", 0.8287, 0.6653, 0.6093], ["Ga", 0.834, 0.173, 0.6077], ["N", 0.1688, 0.6705, 0.5942], ["N", 0.3272, 0.9988, 0.5938], ["N", 0.163, 0.1712, 0.595], ["N", 0.3338, 0.5029, 0.5945], ["N", 0.5002, 0.8365, 0.5945], ["N", 0.4986, 0.3341, 0.5933], ["N", 0.665, 0.6715, 0.5959], ["N", 0.8326, 0.0054, 0.594], ["N", 0.6648, 0.168, 0.5943], ["N", 0.8337, 0.5005, 0.5956], ["N", 0.9949, 0.8333, 0.5954], ["N", 0.0035, 0.3389, 0.5948], ["Ga", 0.167, 0.6671, 0.5522], ["Ga", 0.3321, 0.9994, 0.5517], ["Ga", 0.1651, 0.1675, 0.5526], ["Ga", 0.3332, 0.4998, 0.5525], ["Ga", 0.5003, 0.8334, 0.5522], ["Ga", 0.5005, 0.3339, 0.5518], ["Ga", 0.6664, 0.6674, 0.5529], ["Ga", 0.8333, 0.0006, 0.5523], ["Ga", 0.6668, 0.1674, 0.5522], ["Ga", 0.8335, 0.4999, 0.5529], ["Ga", 0.999, 0.8334, 0.5528], ["Ga", 0.0013, 0.3344, 0.5525], ["N", 0.0, 0.5, 0.5382], ["N", 0.1667, 0.8333, 0.5382], ["N", 0.0, 0.0, 0.5382], ["N", 0.1667, 0.3333, 0.5382], ["N", 0.3333, 0.6667, 0.5382], ["N", 0.3333, 0.1667, 0.5382], ["N", 0.5, 0.5, 0.5382], ["N", 0.6667, 0.8333, 0.5382], ["N", 0.5, 0.0, 0.5382], ["N", 0.6667, 0.3333, 0.5382], ["N", 0.8333, 0.6667, 0.5382], ["N", 0.8333, 0.1667, 0.5382], ["Ga", 0.0, 0.5, 0.4958], ["Ga", 0.1667, 0.8333, 0.4958], ["Ga", 0.0, 0.0, 0.4958], ["Ga", 0.1667, 0.3333, 0.4958], ["Ga", 0.3333, 0.6667, 0.4958], ["Ga", 0.3333, 0.1667, 0.4958], ["Ga", 0.5, 0.5, 0.4958], ["Ga", 0.6667, 0.8333, 0.4958], ["Ga", 0.5, 0.0, 0.4958], ["Ga", 0.6667, 0.3333, 0.4958], ["Ga", 0.8333, 0.6667, 0.4958], ["Ga", 0.8333, 0.1667, 0.4958], ["N", 0.1667, 0.6667, 0.4819], ["N", 0.3333, 1.0, 0.4819], ["N", 0.1667, 0.1667, 0.4819], ["N", 0.3333, 0.5, 0.4819], ["N", 0.5, 0.8333, 0.4819], ["N", 0.5, 0.3333, 0.4819], ["N", 0.6667, 0.6667, 0.4819], ["N", 0.8333, 1.0, 0.4819], ["N", 0.6667, 0.1667, 0.4819], ["N", 0.8333, 0.5, 0.4819], ["N", 0.0, 0.8333, 0.4819], ["N", 1.0, 0.3333, 0.4819], ["Ga", 0.1667, 0.6667, 0.4395], ["Ga", 0.3333, 1.0, 0.4395], ["Ga", 0.1667, 0.1667, 0.4395], ["Ga", 0.3333, 0.5, 0.4395], ["Ga", 0.5, 0.8333, 0.4395], ["Ga", 0.5, 0.3333, 0.4395], ["Ga", 0.6667, 0.6667, 0.4395], ["Ga", 0.8333, 1.0, 0.4395], ["Ga", 0.6667, 0.1667, 0.4395], ["Ga", 0.8333, 0.5, 0.4395], ["Ga", 0.0, 0.8333, 0.4395], ["Ga", 1.0, 0.3333, 0.4395], ["N", 0.0, 0.5, 0.4256], ["N", 0.1667, 0.8333, 0.4256], ["N", 0.0, 0.0, 0.4256], ["N", 0.1667, 0.3333, 0.4256], ["N", 0.3333, 0.6667, 0.4256], ["N", 0.3333, 0.1667, 0.4256], ["N", 0.5, 0.5, 0.4256], ["N", 0.6667, 0.8333, 0.4256], ["N", 0.5, 0.0, 0.4256], ["N", 0.6667, 0.3333, 0.4256], ["N", 0.8333, 0.6667, 0.4256], ["N", 0.8333, 0.1667, 0.4256], ["Ga", 0.0, 0.5, 0.3832], ["Ga", 0.1667, 0.8333, 0.3832], ["Ga", 0.0, 0.0, 0.3832], ["Ga", 0.1667, 0.3333, 0.3832], ["Ga", 0.3333, 0.6667, 0.3832], ["Ga", 0.3333, 0.1667, 0.3832], ["Ga", 0.5, 0.5, 0.3832], ["Ga", 0.6667, 0.8333, 0.3832], ["Ga", 0.5, 0.0, 0.3832], ["Ga", 0.6667, 0.3333, 0.3832], ["Ga", 0.8333, 0.6667, 0.3832], ["Ga", 0.8333, 0.1667, 0.3832], ["N", 0.1667, 0.6667, 0.3693], ["N", 0.3333, 1.0, 0.3693], ["N", 0.1667, 0.1667, 0.3693], ["N", 0.3333, 0.5, 0.3693], ["N", 0.5, 0.8333, 0.3693], ["N", 0.5, 0.3333, 0.3693], ["N", 0.6667, 0.6667, 0.3693], ["N", 0.8333, 1.0, 0.3693], ["N", 0.6667, 0.1667, 0.3693], ["N", 0.8333, 0.5, 0.3693], ["N", 0.0, 0.8333, 0.3693], ["N", 1.0, 0.3333, 0.3693], ["H", 0.3333, 1.0, 0.3472], ["H", 0.1667, 0.1667, 0.3472], ["H", 0.3333, 0.5, 0.3472], ["H", 0.5, 0.8333, 0.3472], ["H", 0.6667, 0.6667, 0.3472], ["H", 0.6667, 0.1667, 0.3472], ["H", 0.8333, 0.5, 0.3472], ["H", 0.0, 0.8333, 0.3472], ["H", 1.0, 0.3333, 0.3472], ["Ga", 0.9978, 0.4972, 0.999], ["Ga", 0.1676, 0.8304, 0.0028], ["Ga", 0.0028, 0.9983, 0.9999], ["Ga", 0.1719, 0.3327, 0.0007], ["Ga", 0.3307, 0.6601, 0.0003], ["Ga", 0.3379, 0.1645, 0.0021], ["Ga", 0.5053, 0.4993, 0.9996], ["Ga", 0.6684, 0.8315, 0.9972], ["Ga", 0.4999, 0.9944, 0.0015], ["Ga", 0.6655, 0.3297, 0.0013], ["Ga", 0.833, 0.6625, 0.0001], ["Ga", 0.8381, 0.1673, 0.997], ["N", 0.1659, 0.662, 0.0144], ["N", 0.3349, 0.997, 0.0154], ["N", 0.1687, 0.164, 0.0139], ["N", 0.3374, 0.4995, 0.0139], ["N", 0.5007, 0.8276, 0.0129], ["N", 0.5011, 0.3323, 0.0149], ["N", 0.6708, 0.6695, 0.0137], ["N", 0.8345, 0.9975, 0.0121], ["N", 0.6684, 0.1621, 0.0133], ["N", 0.8314, 0.4965, 0.0143], ["N", 0.0002, 0.831, 0.0141], ["N", 0.0037, 0.3321, 0.0131], ["Ga", 0.1662, 0.6651, 0.0565], ["Ga", 0.3337, 0.9999, 0.0572], ["Ga", 0.1666, 0.1663, 0.0564], ["Ga", 0.3342, 0.5001, 0.0562], ["Ga", 0.5006, 0.8321, 0.0559], ["Ga", 0.5006, 0.334, 0.0567], ["Ga", 0.6675, 0.6677, 0.0558], ["Ga", 0.8329, 0.9995, 0.0552], ["Ga", 0.6677, 0.1663, 0.0559], ["Ga", 0.8333, 0.4999, 0.0564], ["Ga", 0.9993, 0.833, 0.0565], ["Ga", 0.0001, 0.333, 0.0556], ["N", 0.0, 0.5, 0.0702], ["N", 0.1667, 0.8333, 0.0702], ["N", 0.0, 0.0, 0.0702], ["N", 0.1667, 0.3333, 0.0702], ["N", 0.3333, 0.6667, 0.0702], ["N", 0.3333, 0.1667, 0.0702], ["N", 0.5, 0.5, 0.0702], ["N", 0.6667, 0.8333, 0.0702], ["N", 0.5, 0.0, 0.0702], ["N", 0.6667, 0.3333, 0.0702], ["N", 0.8333, 0.6667, 0.0702], ["N", 0.8333, 0.1667, 0.0702], ["Ga", 0.0, 0.5, 0.1126], ["Ga", 0.1667, 0.8333, 0.1126], ["Ga", 0.0, 0.0, 0.1126], ["Ga", 0.1667, 0.3333, 0.1126], ["Ga", 0.3333, 0.6667, 0.1126], ["Ga", 0.3333, 0.1667, 0.1126], ["Ga", 0.5, 0.5, 0.1126], ["Ga", 0.6667, 0.8333, 0.1126], ["Ga", 0.5, 0.0, 0.1126], ["Ga", 0.6667, 0.3333, 0.1126], ["Ga", 0.8333, 0.6667, 0.1126], ["Ga", 0.8333, 0.1667, 0.1126], ["N", 0.1667, 0.6667, 0.1265], ["N", 0.3333, 1.0, 0.1265], ["N", 0.1667, 0.1667, 0.1265], ["N", 0.3333, 0.5, 0.1265], ["N", 0.5, 0.8333, 0.1265], ["N", 0.5, 0.3333, 0.1265], ["N", 0.6667, 0.6667, 0.1265], ["N", 0.8333, 1.0, 0.1265], ["N", 0.6667, 0.1667, 0.1265], ["N", 0.8333, 0.5, 0.1265], ["N", 0.0, 0.8333, 0.1265], ["N", 1.0, 0.3333, 0.1265], ["Ga", 0.1667, 0.6667, 0.169], ["Ga", 0.3333, 1.0, 0.169], ["Ga", 0.1667, 0.1667, 0.169], ["Ga", 0.3333, 0.5, 0.169], ["Ga", 0.5, 0.8333, 0.169], ["Ga", 0.5, 0.3333, 0.169], ["Ga", 0.6667, 0.6667, 0.169], ["Ga", 0.8333, 1.0, 0.169], ["Ga", 0.6667, 0.1667, 0.169], ["Ga", 0.8333, 0.5, 0.169], ["Ga", 0.0, 0.8333, 0.169], ["Ga", 1.0, 0.3333, 0.169], ["N", 0.0, 0.5, 0.1828], ["N", 0.1667, 0.8333, 0.1828], ["N", 0.0, 0.0, 0.1828], ["N", 0.1667, 0.3333, 0.1828], ["N", 0.3333, 0.6667, 0.1828], ["N", 0.3333, 0.1667, 0.1828], ["N", 0.5, 0.5, 0.1828], ["N", 0.6667, 0.8333, 0.1828], ["N", 0.5, 0.0, 0.1828], ["N", 0.6667, 0.3333, 0.1828], ["N", 0.8333, 0.6667, 0.1828], ["N", 0.8333, 0.1667, 0.1828], ["Ga", 0.0, 0.5, 0.2253], ["Ga", 0.1667, 0.8333, 0.2253], ["Ga", 0.0, 0.0, 0.2253], ["Ga", 0.1667, 0.3333, 0.2253], ["Ga", 0.3333, 0.6667, 0.2253], ["Ga", 0.3333, 0.1667, 0.2253], ["Ga", 0.5, 0.5, 0.2253], ["Ga", 0.6667, 0.8333, 0.2253], ["Ga", 0.5, 0.0, 0.2253], ["Ga", 0.6667, 0.3333, 0.2253], ["Ga", 0.8333, 0.6667, 0.2253], ["Ga", 0.8333, 0.1667, 0.2253], ["N", 0.1667, 0.6667, 0.2392], ["N", 0.3333, 1.0, 0.2392], ["N", 0.1667, 0.1667, 0.2392], ["N", 0.3333, 0.5, 0.2392], ["N", 0.5, 0.8333, 0.2392], ["N", 0.5, 0.3333, 0.2392], ["N", 0.6667, 0.6667, 0.2392], ["N", 0.8333, 1.0, 0.2392], ["N", 0.6667, 0.1667, 0.2392], ["N", 0.8333, 0.5, 0.2392], ["N", 0.0, 0.8333, 0.2392], ["N", 1.0, 0.3333, 0.2392], ["H", 0.3333, 1.0, 0.2613], ["H", 0.1667, 0.1667, 0.2613], ["H", 0.3333, 0.5, 0.2613], ["H", 0.5, 0.8333, 0.2613], ["H", 0.6667, 0.6667, 0.2613], ["H", 0.6667, 0.1667, 0.2613], ["H", 0.8333, 0.5, 0.2613], ["H", 0.0, 0.8333, 0.2613], ["H", 1.0, 0.3333, 0.2613], ["O", 0.8217, 0.3362, 0.9138], ["Ga", 0.2869, 0.9561, 0.8233], ["Ga", 0.0363, 0.6516, 0.6753], ["O", 0.6558, 0.8156, 0.9559], ["O", 0.3931, 0.8064, 0.7521], ["O", 0.35, 0.159, 0.9616], ["O", 0.2275, 0.2986, 0.7968], ["O", 0.305, 0.8407, 0.9103], ["O", 0.1092, 0.1556, 0.8549], ["O", 0.6249, 0.7409, 0.7471], ["O", 0.1701, 0.8222, 0.9621], ["O", 0.0478, 0.5203, 0.6485], ["Ga", 0.059, 0.4434, 0.7363], ["O", 0.8243, 0.8839, 0.6985], ["Ga", 0.3097, 0.995, 0.6613], ["O", 0.2179, 0.1612, 0.9076], ["O", 0.3649, 0.5925, 0.8013], ["Ga", 0.7633, 0.8889, 0.7697], ["O", 0.3376, 0.1596, 0.7594], ["Ga", 0.2693, 0.4406, 0.7689], ["Ga", 0.2951, 0.8515, 0.72], ["O", 0.3729, 0.3077, 0.7002], ["O", 0.072, 0.4108, 0.8393], ["Ga", 0.2924, 0.141, 0.7221], ["O", 0.9739, 0.4826, 0.9602], ["Ga", 0.1573, 0.8008, 0.8848], ["O", 0.8439, 0.1518, 0.9582], ["Ga", 0.156, 0.3088, 0.8319], ["Ga", 0.3366, 0.3175, 0.6611], ["Ga", 0.7107, 0.0437, 0.8302], ["O", 0.696, 0.4794, 0.7616], ["Ga", 0.06, 0.8545, 0.7741], ["Ga", 0.1993, 0.1697, 0.9449], ["O", 0.4606, 0.9825, 0.6464], ["O", 0.6429, 0.9271, 0.796], ["Al", 0.1705, 0.5914, 0.8474], ["Ga", 0.4781, 0.6967, 0.8821], ["O", 0.5126, 0.4507, 0.8057], ["O", 0.968, 0.6701, 0.7809], ["O", 0.3675, 0.8841, 0.7996], ["O", 0.8885, 0.1626, 0.6982], ["Ga", 0.3873, 0.2745, 0.7893], ["O", 0.309, 0.1492, 0.6459], ["O", 0.3982, 0.5819, 0.7028], ["O", 0.9707, 0.994, 0.6485], ["O", 0.3241, 0.408, 0.8529], ["O", 0.7155, 0.3349, 0.8542], ["O", 0.0086, 0.7906, 0.9067], ["Ga", 0.8721, 0.3384, 0.8351], ["O", 0.2922, 0.9481, 0.8634], ["O", 0.9359, 0.898, 0.7568], ["O", 0.8478, 0.0793, 0.7563], ["Al", 0.7871, 0.1963, 0.767], ["O", 0.0557, 0.6472, 0.862], ["O", 0.1006, 0.8749, 0.8139], ["Ga", 0.5187, 0.9674, 0.7756], ["Ga", 0.8268, 0.6749, 0.8901], ["O", 0.878, 0.4842, 0.8142], ["O", 0.1972, 0.6934, 0.6971], ["Ga", 0.0153, 0.8229, 0.946], ["O", 0.3332, 0.0203, 0.7005], ["O", 0.5343, 0.5136, 0.9614], ["O", 0.4859, 0.8739, 0.7015], ["Ga", 0.2594, 0.4905, 0.9351], ["O", 0.4352, 0.5851, 0.9156], ["Ga", 0.5025, 0.1513, 0.9457], ["O", 0.6133, 0.1289, 0.758], ["Al", 0.8452, 0.4945, 0.7761], ["O", 0.4643, 0.9749, 0.9611], ["O", 0.7999, 0.6277, 0.6494], ["O", 0.3591, 0.6804, 0.6483], ["O", 0.1982, 0.5626, 0.7606], ["O", 0.1045, 0.0823, 0.7136], ["O", 0.2133, 0.3329, 0.9611], ["Ga", 0.746, 0.7642, 0.835], ["O", 0.5411, 0.1353, 0.9081], ["O", 0.1144, 0.3129, 0.7459], ["Ga", 0.2985, 0.2524, 0.8752], ["Ga", 0.5371, 0.211, 0.8429], ["Ga", 0.6151, 0.5767, 0.7729], ["Al", 0.7091, 0.459, 0.6701], ["Ga", 0.9314, 0.0893, 0.8695], ["O", 0.3957, 0.1516, 0.8168], ["O", 0.6536, 0.3151, 0.961], ["O", 0.0829, 0.4268, 0.6977], ["O", 0.8571, 0.6655, 0.9598], ["O", 0.7959, 0.2044, 0.8054], ["O", 0.1557, 0.8278, 0.649], ["Ga", 0.4628, 0.9689, 0.8846], ["Ga", 0.2398, 0.5463, 0.6754], ["O", 0.4943, 0.4682, 0.6477], ["O", 0.8508, 0.1887, 0.6473], ["O", 0.6466, 0.5422, 0.6969], ["O", 0.8577, 0.4591, 0.6862], ["O", 0.1065, 0.3895, 0.9135], ["Ga", 0.9172, 0.3322, 0.6749], ["Ga", 0.7863, 0.7205, 0.6821], ["O", 0.1608, 0.6612, 0.814], ["O", 0.8902, 0.0749, 0.9087], ["O", 0.7313, 0.5038, 0.9093], ["O", 0.9552, 0.7386, 0.6966], ["Al", 0.5942, 0.6457, 0.9369], ["Al", 0.2898, 0.6982, 0.7876], ["Ga", 0.9966, 0.8913, 0.7186], ["O", 0.8553, 0.7009, 0.8509], ["O", 0.7999, 0.9433, 0.8458], ["Al", 0.0004, 0.6697, 0.8212], ["O", 0.3253, 0.6795, 0.8653], ["O", 0.5663, 0.6609, 0.8512], ["O", 0.8906, 0.3788, 0.7562], ["Al", 0.4774, 0.48, 0.713], ["O", 0.3076, 0.6577, 0.959], ["O", 0.6434, 0.3158, 0.6481], ["Ga", 0.9908, 0.1487, 0.7282], ["Ga", 0.9308, 0.2644, 0.9268], ["Ga", 0.7281, 0.9225, 0.9209], ["O", 0.8433, 0.1834, 0.8582], ["Ga", 0.6696, 0.3216, 0.8926], ["Al", 0.3157, 0.8172, 0.947], ["O", 0.1586, 0.8791, 0.7403], ["O", 0.7219, 0.7469, 0.9088], ["O", 0.6693, 0.8821, 0.6495], ["O", 0.0444, 0.9973, 0.9596], ["O", 0.4372, 0.4689, 0.7513], ["Al", 0.4422, 0.5326, 0.8275], ["Ga", 0.849, 0.0275, 0.6687], ["Ga", 0.4878, 0.7447, 0.7258], ["Ga", 0.8198, 0.4642, 0.9416], ["O", 0.5518, 0.0446, 0.8481], ["Ga", 0.4987, 0.8522, 0.663], ["O", 0.5709, 0.8818, 0.8971], ["O", 0.7318, 0.7372, 0.7961], ["O", 0.2042, 0.3694, 0.6513], ["O", 0.476, 0.2795, 0.8728]]}, "definitions": "The barrier for holes is the channel's valence edge less the insulator's, and that for electrons is the insulator's conduction edge less the channel's. By our own rule, the glass's valence edge passes over one filled level for every 20 anions, which in oxides usually puts it 0.2 to 0.7 eV under the highest, and with nitrogen can put it further. Its conduction edge passes over up to as many empty levels that are spread over fewer than ten atoms.", "run_times": ["r²SCAN and HSE06 on the channel's crystal (4 atoms): 11 s on 16 vCPUs (Intel Xeon).", "melt, quench and vibrations of the glass with PET-MAD, 6 runs (125 atoms): 2,249 to 2,821 s each on 4 vCPUs (AMD EPYC).", "r²SCAN relaxation of the glass in the DFT code, 6 runs (125 atoms): 115 to 425 s each on 16 vCPUs (AMD EPYC, Intel Xeon).", "levels of the glass in the DFT code, once with HSE06 and twice with dielectric-dependent PBE0, 6 runs (125 atoms): 427 to 849 s each on 16 vCPUs (AMD EPYC, Intel Xeon).", "melt and quench of the insulator on the channel with PET-MAD, 10 runs (302 atoms): 1,309 to 2,416 s each on 16 vCPUs (AMD EPYC, Intel Xeon).", "r²SCAN relaxation of the stack in the DFT code, 10 runs (392 atoms): 257 to 1,077 s each on 16 vCPUs (AMD EPYC, Intel Xeon)."]}